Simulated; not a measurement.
{"formula": "NiPt5Ga2", "space_group": "Pbam", "property": "Bader charges", "method": {"name": "r²SCAN, with Bader's analysis of the density", "program": "our DFT code", "known_error": "In our tests on over 100 crystals, our DFT code's and VASP's mean charges of an element differed by 0.01 e in the median, and by about 0.3 e at most, in perchlorates, where our DFT code's match a calculation with all the electrons."}, "notes": ["A Bader charge is not an oxidation state: in a salt it's usually smaller, and in an alloy it also counts how the atoms share the space.", "Our own script averages the atoms' charges, and gives any maximum of the density on a bond between two like atoms of a non-metal or metalloid to those atoms.", "Electrons between the atoms, as in an electride, count as an atom's unless the density has a maximum there.", "The values leave out spin–orbit coupling.", "The remaining notes are on the crystal's structure and ground state.", "r²SCAN can give a metal moments that are too large, or that the real one lacks, and can choose the wrong order."], "values": {"mean_charges_e": {"Ni": 0.39, "Pt": -0.46, "Ga": 0.96}, "mean_basin_volumes_Å3": {"Ni": 10.2, "Pt": 16.9, "Ga": 10.2}}, "structure": {"cell": {"a": 5.443, "b": 10.865, "c": 3.896}, "sites": [["Ni", "2a", 0, 0, 0], ["Pt", "2c", 0, 0.5, 0], ["Pt", "4g", 0.0406, 0.2386, 0], ["Pt", "4h", 0.2293, 0.8838, 0.5], ["Ga", "4h", 0.2306, 0.6259, 0.5]], "relaxed_in": "r²SCAN", "starting_structure": "a calculated one from the Alexandria database"}, "ground_state": {"method": "r²SCAN", "program": "our DFT code", "energy_above_hull_meV_per_atom": 12, "magnetic_order": "ferromagnetic"}, "run_times": {"this_property": ["Our DFT code, r²SCAN single point with Bader charges (16 atoms, 440 k-points, spin-polarised): 3.7 min on 16 vCPUs (Intel Xeon)."]}}